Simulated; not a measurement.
{"formula": "SrPtBi", "space_group": "I4_1md", "property": "Bader charges", "method": {"name": "r²SCAN+rVV10, with Bader's analysis of the density", "program": "our DFT code", "known_error": "In our tests on over 100 crystals, our DFT code's and VASP's mean charges of an element differed by 0.01 e in the median, and by about 0.3 e at most, in perchlorates, where our DFT code's match a calculation with all the electrons."}, "notes": ["A Bader charge is not an oxidation state: in a salt it's usually smaller, and in an alloy it also counts how the atoms share the space.", "Our own script averages the atoms' charges, and gives any maximum of the density on a bond between two like atoms of a non-metal or metalloid to those atoms.", "Electrons between the atoms, as in an electride, count as an atom's unless the density has a maximum there.", "The values leave out spin–orbit coupling."], "caution": "The crystal's structure or ground state is in some doubt; see the notes after the results.", "values": {"mean_charges_e": {"Sr": 1.44, "Pt": -1.17, "Bi": -0.28}, "mean_basin_volumes_Å3": {"Sr": 19.9, "Pt": 31.9, "Bi": 32.6}}, "structure": {"cell": {"a": 4.525, "c": 16.476}, "sites": [["Sr", "4a", 0, 0, 0], ["Pt", "4a", 0, 0, 0.4234], ["Bi", "4a", 0, 0, 0.5858]], "relaxed_in": "r²SCAN+rVV10", "starting_structure": "a calculated one from the Alexandria database"}, "ground_state": {"method": "r²SCAN+rVV10", "program": "our DFT code", "energy_above_hull_meV_per_atom": 46, "magnetic_order": "none"}, "notes_on_the_results": {"notes": ["The remaining notes are on the crystal's structure and ground state.", "The crystal lies 46 meV per atom above another structure of this formula, one from Alexandria in space group Pnma."]}, "run_times": {"this_property": ["Our DFT code, r²SCAN+rVV10 single point with Bader charges (6 atoms, 512 k-points): 46 s on 4 vCPUs (Intel Xeon)."]}}